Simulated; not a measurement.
{"formula": "Li3USn2Se6", "space_group": "C2/m", "property": "relaxed structure and formation energy", "method": {"name": "r²SCAN", "program": "dft", "known_error": "On compounds of Pa to Cm in our tests, with or without rVV10, it missed over 50 measured formation enthalpies by 0.07 to 0.08 eV per atom and 147 volumes by 2.2% on average. Its competing phases and elements may have used any of our builds. Put on one zero, their energies agreed within 0.13 meV per atom in nine of ten, but about one magnetic run in fifty ended in another state."}, "notes": ["A learned potential took the relaxation's first steps, and DFT finished it. No distortion of lower symmetry was looked for, except any that an order of spins or orbitals brings, so the crystal may be unstable against one.", "The values with spin–orbit coupling rest on a further run, with no atom moved and the spins started along c. All the others leave it out. With Pa to Cm we haven't tested the coupling's effect on the formation energy against measurement, and it can differ much between functionals and between programs.", "The hull is built from a list of measured and predicted phases of these elements, in the same method. Most of those were relaxed by a learned potential and then loosely by DFT, which in a few left the potential's cell as it was.", "In our tests the cohesive energies of Th to Cm missed by up to 1 eV per atom.", "A label such as Li1 counts that element's sites, in the structure's order.", "The formation energy is relative to bcc Li, α-U, grey Sn and trigonal Se.", "Our list of phases has no other structure of this formula, so none was compared.", "A partly filled 5f shell has several states in r²SCAN, and a calculation can end in one that is up to 0.1 eV per atom above the lowest, with another gap and another ranking of the magnetic orders.", "The moments on uranium are the spins alone, without the orbital moment, which opposes the spin and is usually as large or larger. The real moments on uranium, and their order, may be quite different, or they may vanish.", "Uranium has no stable isotope, so this crystal is radioactive.", "Its gap is called direct or indirect in the zone of the magnetic cell, which is twice as large as the crystal's primitive cell and folds its bands. r²SCAN puts the filled 5f levels of uranium too high and the empty ones too low, so the real gap may be much wider than r²SCAN's.", "r²SCAN can choose the wrong magnetic order, or give one to a crystal that really has none."], "caution": "Some of these results are doubtful; see the notes after them.", "values": {"formation_energy_eV_per_atom": -1.086, "energy_above_hull_meV_per_atom": 34, "cohesive_energy_eV_per_atom": 3.74, "band_gap_eV": 0.61, "gap_is_direct": false, "least_direct_gap_eV": 0.72, "density_g_per_cm3": 5.54, "volume_Å3_per_atom": 24.25, "magnetic_order": "antiferromagnetic", "kind_of_order_is_decided_in_this_method": true, "net_moment_μB_per_formula_unit": 0.0, "formation_energy_with_spin_orbit_eV_per_atom": -1.09, "band_gap_with_spin_orbit_eV": 0.53, "dimensions_of_bonding": 3, "is_polar": false, "nearest_neighbours_Å": {"U–Se": 2.76, "Li–Se": 2.78, "Sn–Se": 2.97}, "neighbours": {"Li1": "6 Se (4 at 2.83 and 2 at 3.01 Å) [LiSe₆ octahedron, angles 85 to 95°]", "Li2": "6 Se (2 at 2.78, 2 at 2.79 and 2 at 3.13 Å) [LiSe₆ octahedron, uneven bonds, angles 81 to 95°]", "U": "6 Se (2 at 2.76 and 4 at 2.78 Å) [USe₆ octahedron]", "Sn": "6 Se (4 at 2.97 and 2 at 2.98 Å) [SnSe₆ octahedron, angles 82 to 94°]", "Se1": "1 U at 2.76 Å, 3 Li (2 at 2.78 and 1 at 3.01 Å) and 2 Sn at 2.97 Å", "Se2": "1 U at 2.78 Å, 3 Li (1 at 2.79, 1 at 2.83 and 1 at 3.13 Å) and 2 Sn at 2.97 and 2.98 Å"}, "shortest_distances_of_other_pairs_Å": {"Li–U": 3.93, "Li–Li": 3.96}, "lowest_mixture_of_other_formulas": [{"formula": "Li2USe3", "space_group": "C2/m", "share_of_atoms": 0.5, "formation_energy_eV_per_atom": -1.53, "structure_is_by_analogy": true}, {"formula": "SnSe", "space_group": "Pnma", "share_of_atoms": 0.25, "formation_energy_eV_per_atom": -0.455, "structure_is_from": "the Materials Project"}, {"formula": "Li2SnSe3", "space_group": "Cc", "share_of_atoms": 0.25, "formation_energy_eV_per_atom": -0.963, "structure_is_from": "the Materials Project"}], "energy_above_that_mixture_meV_per_atom": 34}, "structure": {"cell": {"a": 7.241, "b": 12.625, "c": 6.796, "beta": 110.49}, "sites": [["Li", "2a", 0, 0, 0], ["Li", "4g", 0, 0.3431, 0], ["U", "2d", 0, 0.5, 0.5], ["Sn", "4h", 0, 0.1687, 0.5], ["Se", "4i", 0.2668, 0, 0.7455], ["Se", "8j", 0.2387, 0.3446, 0.7544]], "relaxed_in": "r²SCAN", "before_relaxation": {"source": "a calculated one from the Alexandria database", "space_group": "C2/m", "cell": {"a": 7.268, "b": 12.656, "c": 6.791, "beta": 110.66}, "sites": [["Li", "2a", 0, 0, 0], ["Li", "4g", 0, 0.3408, 0], ["U", "2d", 0, 0.5, 0.5], ["Sn", "4h", 0, 0.1683, 0.5], ["Se", "4i", 0.2689, 0, 0.7474], ["Se", "8j", 0.2394, 0.3449, 0.7565]]}}, "notes_on_the_results": {"notes": ["Through its 6 Se, each Li shares edges with 6 Li, 2 U and 4 Sn, and corners with 2 U and 4 Sn. Through its 6 Se, U shares edges with 6 Li and 6 Sn, and corners with 6 Li. Through its 6 Se, Sn shares edges with 6 Li, 3 U and 3 Sn, and corners with 6 Li.", "Spin–orbit coupling changes the gap by at most a third, and on average narrows the direct gaps by under a third of the least one, so the bands are taken not to be inverted by it. Its band edges weren't searched for again with spin–orbit coupling, so its gap with that may be too wide."]}, "run_times": {"relaxation_and_ground_state": ["The learned potential PET-OMat, first guess at the structure, which DFT may not use (12 atoms): 6 s on 4 vCPUs (AMD EPYC).", "r²SCAN single point, 2 runs (12 atoms): 18 s (80 k-points, light settings) and 21 s (36 k-points, spin-polarised) on 4 vCPUs (Intel Xeon).", "r²SCAN single point, 12 runs (spin-polarised): from 7 s (24 atoms, 40 k-points, light settings) to 29 s (12 atoms, 192 k-points) on 16 vCPUs, summing to 3.4 min.", "r²SCAN relaxation, 2 runs (12 atoms, spin-polarised, 10 steps): 3.9 min (80 k-points) and 20 min (135 k-points) on 16 vCPUs (Intel Xeon).", "r²SCAN relaxation, with its SCF unconverged (12 atoms, 135 k-points, spin-polarised): 2.0 min on 16 vCPUs (Intel Xeon).", "r²SCAN single point with band energies, 3 runs (24 atoms, spin-polarised): from 33 s (24 k-points, bands at 12 k-points) to 2.1 min (75 k-points, bands at 76 k-points) on 16 vCPUs (Intel Xeon), summing to 4.2 min.", "r²SCAN+SOC single point with band energies (24 atoms, 24 k-points, bands at 12 k-points): 1.7 min on 16 vCPUs (Intel Xeon).", "Together these used 9.5 vCPU-hours."]}}